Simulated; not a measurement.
{"formula": "PtGa2Al6", "space_group": "Immm", "property": "Bader charges", "method": {"name": "r²SCAN, with Bader's analysis of the density", "program": "our DFT code", "known_error": "In our tests on over 100 crystals, our DFT code's and VASP's mean charges of an element differed by 0.01 e in the median, and by about 0.3 e at most, in perchlorates, where our DFT code's match a calculation with all the electrons."}, "notes": ["Sites are numbered by element in the order of the structure's list, and are given only where an element's atoms differ by 0.05 e or more.", "A Bader charge is not an oxidation state: in a salt it's usually smaller, and in an alloy it also counts how the atoms share the space.", "Our own script averages the atoms' charges, and gives any maximum of the density on a bond between two like atoms of a non-metal or metalloid to those atoms.", "Electrons between the atoms, as in an electride, count as an atom's unless the density has a maximum there.", "The values leave out spin–orbit coupling."], "structure": {"cell": {"a": 4.3, "b": 5.915, "c": 12.646}, "sites": [["Pt", "2a", 0, 0, 0], ["Ga", "4i", 0, 0, 0.332], ["Al", "4h", 0, 0.2629, 0.5], ["Al", "8l", 0, 0.2479, 0.1614]], "relaxed_in": "r²SCAN", "starting_structure": "a calculated one from the Alexandria database"}, "values": {"mean_charges_e": {"Pt": -4.57, "Ga": -2.55, "Al": 1.61}, "charges_of_unlike_sites_e": {"Al1": 1.74, "Al2": 1.55}, "mean_basin_volumes_Å3": {"Pt": 41.1, "Ga": 31.0, "Al": 9.6}}, "ground_state": {"method": "r²SCAN", "program": "our DFT code", "energy_above_hull_meV_per_atom": 24, "magnetic_order": "none"}, "run_times": {"this_property": ["Our DFT code, r²SCAN single point with Bader charges (9 atoms, 560 k-points): 23 s on 4 vCPUs (AMD EPYC)."]}}